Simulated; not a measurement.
{"formula": "BaAg4Al", "space_group": "P-6m2", "property": "optical response and colour of a metal", "method": {"name": "r²SCAN", "program": "dft", "known_error": "In our tests on 21 metals, its reflectance near 633 nm missed the measured one by 4 percentage points in the median, but by 19 to 28 in copper, TiN and AuAl₂, and in an earlier test by 38 in VN."}, "notes": ["The spectrum is that of independent particles, without local fields or spin–orbit coupling. The free electrons' damping isn't calculated, but taken as 0.1 eV. The transitions between bands are smeared by 0.1 eV, and their lifetimes, which would smooth peaks and dips, are left out.", "A reflectance is a flat surface's at normal incidence, and the colour is that of its mirror reflection in daylight. They and ε are means over polarisations. The film is free-standing and has that mean ε, and the sunlight is AM1.5G. The sphere is far smaller than the wavelength, and a value for a range is a mean over photon energy. The dip is the lowest clear local minimum from 390 to 750 nm, and its place is only rough.", "r²SCAN puts the filled d bands of Ag too high, so any transitions from them begin too low, in a true metal by some tenths of an eV.", "The lowest plasmon is taken as the first energy at which ε₁ rises through zero with an ε₂ under 2, or under 5 if that zero is sharp. The strongest peak of energy loss can lie far higher."], "structure": {"cell": {"a": 5.971, "c": 4.367}, "sites": [["Ba", "1a", 0, 0, 0], ["Ag", "1c", "1/3", "2/3", 0], ["Ag", "3k", 0.5034, 0.4966, 0.5], ["Al", "1e", "2/3", "1/3", 0]], "relaxed_in": "r²SCAN", "starting_structure": "a calculated one, made by putting other elements into a structure from the Materials Project or the Crystallography Open Database and relaxing it with the learned potential PET-OMat"}, "values": {"unscreened_plasma_energy_of_free_electrons_eV": 5.3, "least_unscreened_plasma_energy_over_polarisations_eV": 4.05, "polarisation_of_plasmon_and_onset": "along c", "lowest_plasmon_eV": 3.74, "interband_onset_eV": null, "width_of_clear_window_above_plasmon_eV": 0.0, "reflectance_percent": {"450 nm": 43, "550 nm": 74, "633 nm": 77, "650 nm": 78}, "permittivity_at_633_nm": {"ε1": -13, "ε2": 9.1}, "dip_in_reflectance": {"wavelength_nm": 460, "reflectance_percent": 42}, "interband_ε2": {"0.5 eV": 31, "0.75 eV": 33, "1 eV": 31, "1.25 eV": 30, "1.5 eV": 21, "2 eV": 8.3, "3 eV": 6.5, "5 eV": 4.3}, "plasmonic_quality_−ε1/ε2_at_633_nm": 1.4, "colour_CIELAB": {"L*": 88, "a*": -4, "b*": 24, "C*": 24}, "sunlight_absorbed_by_an_opaque_piece_percent": 29, "daylight_through_a_10_nm_film_percent": 48, "width_of_hyperbolic_range_eV": 0.0, "absorption_of_a_small_sphere_in_water_um2_per_um3": {"400 to 700 nm": 34, "700 to 1350 nm": 3.0}, "mean_interband_ε2_from_800_to_2500_nm": 30}, "ground_state": {"method": "r²SCAN", "program": "dft", "energy_above_hull_meV_per_atom": 64, "magnetic_order": "none"}, "notes_on_the_results": {"notes": ["The free electrons' plasma energy is 5.30 eV (4.0 across c and 7.2 along c). The plasmon is given for light polarised along c, where the crystal conducts best. With the transitions between bands, the lowest plasmon lies at 3.74 eV, where that polarisation's ε₁ rises through zero and ε₂, with the free electrons' part, is 1.7. By axis, the lowest plasmons are: none under 8 eV (a zero at 0.65 eV is too damped) across c and 3.74 eV along c.", "Up to 8 eV, the mean ε₂ of the transitions between bands has a local peak of 7.1 at 2.9 eV. For light polarised along c, the ε₂ of the transitions between bands is already over 1 at 0.3 eV, the lowest energy that is looked at, so no onset is given. It is over 1 at the plasmon, so no clear window, in which it would stay under 1, opens there.", "At 633 nm, by axis, ε is −12 + 12i across c and −14 + 2.9i along c. Depending on the polarisation, it reflects 70% across c and 91% along c, a contrast of 21 points.", "Between 0.5 and 5 eV, a small sphere of it in water absorbs with its most prominent peak at 3.32 eV, where its cross-section for each volume is 83 μm² per μm³ and ε is −3.0 + 2.2i for the polarisation that absorbs most. The sphere's plasmon needs ε₁ near −3.5 and a small ε₂.", "From 3.74 eV to 4.48 eV, ε₁ is negative for one polarisation and positive for another, and that is the widest of several such stretches. But to count as hyperbolic it has to be larger in size than ε₂ in both, and no such range is 0.05 eV wide. Within that stretch it comes nearest at 3.80 eV, where ε is −1.4 + 5.0i across c and 0.59 + 2.1i along c."]}, "run_times": {"this_property": ["r²SCAN single point with independent-particle optics (6 atoms, 640 k-points, 90 bands, k·p interpolation between the k-points): 78 s on 4 vCPUs (AMD EPYC)."]}}